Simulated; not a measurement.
{"formula": "NaSr3BiO6", "space_group": "R-3c", "property": "lattice thermal conductivity", "of": {"temperature_K": 300}, "method": {"name": "the phonons' Boltzmann equation with three-phonon, four-phonon and isotope scattering, and wave-like tunnelling between branches, on forces from r²SCAN", "program": "The DFT code, phono3py 4.13 and FourPhonon 1.3, with our own scripts for the force constants", "known_error": "In our test of r²SCAN near 300 K on 44 crystals that are bonded in three dimensions, it lay typically 13% above single crystals' measured values and 50% above polycrystals', and one in ten was off by a factor of 2."}, "notes": ["The crystal is taken as perfectly ordered, and any mixing of its elements on one kind of site, as in a solid solution, would usually lower the conductivity, and greatly if their masses differ widely.", "The conductivity is a mean over directions, for the perfect lattice as it is at 0 K, whether or not that survives to this temperature.", "The force constants were fitted to the forces in 64 randomly displaced supercells, with Born charges found by perturbation theory with r²SCAN.", "The strongest bonds set the cubic forces' share, which says little of a loosely held atom.", "The carriers' medians are weighted by the heat that each mode carries, and that of the free path needn't be the product of the other two. These medians follow whichever modes still carry the heat, so more scattering can raise them.", "Branches are counted from the lowest at each wavevector.", "The phonons' mesh has 375 wavevectors, and a listed mode's share of the heat is that of all its equivalent wavevectors together. The modes nearest Γ also stand for the longer waves that the mesh misses, so their shares, and those of the lowest frequencies, depend on the mesh.", "Tunnelling between branches is in the conductivity, and is left out of the shares of the heat and of the medians.", "Wavevectors q are in the reciprocal axes of the conventional cell.", "The vibrations are calculated without spin–orbit coupling, which can shift them with such heavy atoms.", "The remaining notes are on the crystal's structure and ground state.", "The gap in r²SCAN is typically 20 to 30% too narrow, by our tests."], "values": {"conductivity_W_per_m_K": 3.6, "conductivity_by_axis_W_per_m_K": {"a": 3.4, "b": 3.4, "c": 4.0}, "isotopically_pure_conductivity_W_per_m_K": 3.6, "conductivity_in_100_nm_grains_W_per_m_K": 2.6, "conductivity_by_axis_within_one_100_nm_grain_W_per_m_K": {"a": 2.5, "b": 2.5, "c": 2.9}, "frequency_below_which_heat_is_carried_in_100_nm_grains_cm-1": {"50%": 64, "90%": 165}, "percent_of_heat_by_the_lowest_three_branches_in_100_nm_grains": 67, "lattice_thermal_diffusivity_mm2_per_s": 1.6, "isochoric_heat_capacity_MJ_per_m3_K": 2.32, "heat_carriers": {"median_free_path_nm": 33, "median_speed_km_per_s": 2.7, "median_lifetime_ps": 11, "percent_of_heat_capacity_that_carries_half_the_heat": 0.71}, "frequency_below_which_heat_is_carried_cm-1": {"50%": 51, "90%": 133}, "percent_of_heat_by_frequency_cm-1": {"0 to 25": 9, "25 to 50": 41, "50 to 75": 24, "75 to 100": 10, "100 to 125": 5, "125 to 150": 4, "150 to 175": 1, "175 to 200": 1, "200 to 225": 0, "225 to 250": 0, "over 250": 5}, "percent_of_heat_by_branch": {"1": 22, "2": 26, "3": 29, "4": 3, "5": 2, "6": 1, "7 to 66": 17}, "modes_that_carry_the_most_heat": [{"branch": 3, "at": "q = (1/5, 0, 0)", "equivalent_wavevectors": 6, "frequency_cm-1": 38, "speed_km_per_s": 4.8, "lifetime_ps": 26, "percent_of_heat": 7.2}, {"branch": 1, "at": "q = (1/5, 0, 0)", "equivalent_wavevectors": 6, "frequency_cm-1": 21, "speed_km_per_s": 2.6, "lifetime_ps": 46, "percent_of_heat": 3.9}, {"branch": 3, "at": "q = (0, 0, 1/5)", "equivalent_wavevectors": 2, "frequency_cm-1": 31, "speed_km_per_s": 5.4, "lifetime_ps": 46, "percent_of_heat": 3.9}, {"branch": 3, "at": "q = (1/5, 0, 1/5)", "equivalent_wavevectors": 6, "frequency_cm-1": 48, "speed_km_per_s": 4.8, "lifetime_ps": 16, "percent_of_heat": 3.4}, {"branch": 2, "at": "q = (0, 1/5, 1/5)", "equivalent_wavevectors": 6, "frequency_cm-1": 30, "speed_km_per_s": 3.0, "lifetime_ps": 39, "percent_of_heat": 3.4}, {"branch": 2, "at": "q = (1/5, 0, 1/5)", "equivalent_wavevectors": 6, "frequency_cm-1": 30, "speed_km_per_s": 3.0, "lifetime_ps": 35, "percent_of_heat": 3.1}, {"branch": 3, "at": "q = (0, 1/5, 1/5)", "equivalent_wavevectors": 6, "frequency_cm-1": 48, "speed_km_per_s": 4.8, "lifetime_ps": 14, "percent_of_heat": 2.9}, {"branch": 2, "at": "q = (1/5, 0, 0)", "equivalent_wavevectors": 6, "frequency_cm-1": 23, "speed_km_per_s": 2.9, "lifetime_ps": 25, "percent_of_heat": 2.5}], "heat_capacity_weighted_anharmonic_linewidth_percent_of_frequency": 2.9, "cubic_forces_at_classical_thermal_displacements_percent_of_harmonic": 17, "four_phonon_percent_of_heat_carrying_phonons_scattering": 8, "tunnelling_percent_of_conductivity": 11}, "structure": {"cell": {"a": 9.955, "c": 11.739}, "sites": [["Na", "6a", 0, 0, 0.25], ["Sr", "18e", 0.3501, 0, 0.25], ["Bi", "6b", 0, 0, 0], ["O", "36f", 0.0297, 0.1868, 0.397]], "relaxed_in": "r²SCAN", "starting_structure": "a calculated one from the Materials Project"}, "ground_state": {"method": "r²SCAN", "program": "dft", "energy_above_hull_meV_per_atom": 0, "magnetic_order": "none"}, "notes_on_the_results": {"notes": ["The conductivity would be 8% higher without four-phonon scattering, and unchanged in the relaxation-time approximation.", "Our own correction for the longest sound waves, which phono3py's mesh samples poorly, gives 13% of the conductivity.", "The grains' walls are taken to scatter every phonon. The conductivity in grains includes 0.40 W/(m K) of tunnelling, which was calculated again with the walls' scattering added to the modes' widths. The values by axis within one grain include tunnelling.", "Tunnelling isn't calculated again for the mean values without four-phonon scattering and with one isotope of each element, but is held at 0.40 W/(m K).", "By the fitted force constants, the lowest optical mode at Γ is 94 cm⁻¹, moving the atoms mostly perpendicular to c, with 72% of its kinetic energy on Sr and 22% on Bi; and the lowest mode of the waves that double the cell, at q = (1/2, 0, 1/2), is 63 cm⁻¹, moving the atoms mostly perpendicular to c, with 47% of its kinetic energy on Sr, 33% on Bi and 16% on O. A mode can be low because its atoms are heavy, so these shares needn't show which atom is held most loosely.", "A separate calculation of its harmonic spectrum, by frozen waves, found no imaginary mode at its own wavevectors."]}, "run_times": {"this_property": ["Drawing of randomly displaced supercells: 3 s on 4 vCPUs (AMD EPYC).", "r²SCAN single point, 66 runs: from 8 s (66 atoms, 4 k-points) to 42 s (110 atoms, 4 k-points) on 16 vCPUs, summing to 16 min.", "r²SCAN single point, 2 runs (88 atoms, 2 k-points): 25 to 27 s each on 4 vCPUs (AMD EPYC).", "r²SCAN DFPT permittivity and Born charges with their ground state (22 atoms, 54 k-points, further k-points of its own for the field's response): 17 s on 16 vCPUs (AMD EPYC).", "phono3py and FourPhonon, phonon Boltzmann transport with three-phonon scattering and randomly sampled four-phonon processes, after a fit of force constants to given forces (22 atoms, 375 three-phonon q-points): 6.7 min on 16 vCPUs (AMD EPYC).", "Together these used 6.3 vCPU-hours."]}}